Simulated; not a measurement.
{"formula": "YAgSnS3", "space_group": "Pnma", "property": "Mössbauer parameters", "of": {"nucleus": "119Sn"}, "method": {"name": "r²SCAN", "program": "dft", "known_error": "In our tests its isomer shifts missed 27 measured ones by 0.12 mm/s on average, and its splittings were typically a quarter off, and too large for tin(II)."}, "notes": ["The parameters are for atoms at rest. Velocities are for the γ ray of 23.87 keV. The splitting has the sign of eQVzz, for the excited level's tabulated quadrupole moment Q of −132 mb (Stone, IAEA, INDC(NDS)-0833, 2021).", "The isomer shift is against CaSnO₃ or SnO₂, from the density at the nucleus by a straight line that is fitted to the measured shifts of 27 sites. How well it ranks similar crystals hasn't been tested.", "Spin–orbit coupling is left out, which can move the gradients at and beside Sn. In our tests it moved some heavy elements' by next to nothing, and Bi's in Bi₂Se₃ by over half.", "The remaining notes are on the crystal's structure and ground state.", "r²SCAN puts Cu's and Ag's filled d levels too high, so such a compound's gap is typically 0.6 to 1.1 eV too narrow, and can close."], "values": {"sites": {"Sn": {"isomer_shift_mm_per_s": 3.53, "quadrupole_splitting_mm_per_s": 0.93, "Vzz_1e21_V_per_m2": -11.1, "asymmetry": 0.2, "Vzz_axis": "at 32° to its shortest bond (to S)"}}}, "structure": {"cell": {"a": 8.506, "b": 3.996, "c": 16.629}, "sites": [["Ag", "4c", 0.0953, 0.25, 0.1092], ["Y", "4c", 0.1823, 0.25, 0.4403], ["Sn", "4c", 0.1693, 0.25, 0.7411], ["S", "4c", 0.0986, 0.25, 0.8945], ["S", "4c", 0.1302, 0.25, 0.2772], ["S", "4c", 0.3621, 0.25, 0.0498]], "relaxed_in": "r²SCAN", "starting_structure": "a calculated one from the Open Quantum Materials Database"}, "ground_state": {"method": "r²SCAN", "program": "dft", "energy_above_hull_meV_per_atom": 59, "magnetic_order": "none"}, "notes_on_the_results": {"notes": ["By Löwdin's projections, Sn's valence shell holds 1.85 s and 1.71 p electrons, of which the p orbital along the axis of Vzz holds 0.66 electrons, and the two across it 0.53 each on average. These counts move charge from anions to cations, so they compare only between sites with like neighbours, and to about 0.03 electron. In our tests an imbalance of under 0.2 electron followed the gradient poorly. In a few test crystals an s electron was worth about +3.6 mm/s of shift, and a p electron −0.4."]}, "run_times": {"this_property": ["r²SCAN single point with electric field gradients (24 atoms, 80 k-points): 34 s on 16 vCPUs (Intel Xeon).", "r²SCAN single point (24 atoms, 80 k-points): 30 s on 16 vCPUs (Intel Xeon).", "Together these used 17 vCPU-minutes."]}}